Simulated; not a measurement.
{"formula": "VSi2", "space_group": "P6_422", "property": "relaxed structure and ground state", "method": {"name": "PBE", "program": "VASP 6.6.1", "in_general": "The crystal is relaxed with density functional theory in VASP, a plane-wave PAW code, using PBE, a GGA functional, with spin. DFT starts from a learned potential's guess (PET-MAD or PET-OMat) where that lies near the starting structure, and from the starting structure too where the guess goes far. A few collinear magnetic orders are tried wherever a moment survives, and the relaxation keeps the starting symmetry unless such an order lowers it. All this is at 0 K, for perfectly ordered crystals, without zero-point energy, spin–orbit coupling, a Hubbard U or long-range dispersion forces. VASP gives the energies, forces and stresses, and our own optimiser moves the atoms and the cell, with the stress corrected for the finite cutoff."}, "values": {"volume_Å3_per_atom": 12.77, "density_g_per_cm3": 4.64, "formation_energy_eV_per_atom": -0.483, "band_gap_eV": 0.0, "magnetic_order": "none"}, "structure": {"cell": {"a": 4.565, "c": 6.369}, "sites": [["V", "3c", 0.5, 0, 0], ["Si", "6i", 0.1628, 0.3256, 0]], "relaxed_in": "PBE", "starting_structure": "a measured one from the Crystallography Open Database", "before_relaxation": {"space_group": "P6_422", "cell": {"a": 4.573, "c": 6.374}, "sites": [["V", "3c", 0.5, 0, 0], ["Si", "6i", 0.1626, 0.3252, 0]]}}, "measured": ["Measured at an unlisted temperature: a = 4.573 Å and c = 6.374 Å (Materials Research Society Symposia Proceedings 646 N4.3.1, 2001; COD 1532198). The relaxed volume is 0.4% smaller. In the measured cell, the relaxed fractional coordinates put every atom within 0.01 Å of its measured place."], "notes_on_the_results": {"notes": ["Relaxed VSi₂: space group P6_422, 9 atoms in the primitive cell, 12.77 Å³ per atom, 4.64 g/cm³", "Neighbours: V has 10 Si (4 at 2.51, 4 at 2.62 and 2 at 2.67 Å) and 4 V at 3.12 Å. Si has 5 Si (2 at 2.48, 1 at 2.57 and 2 at 2.67 Å) and 5 V (2 at 2.51, 2 at 2.62 and 1 at 2.67 Å).", "Formation energy: −0.483 eV per atom, from bcc V (space group Im-3m) and Si (space group Fd-3m).", "Magnetism: no moments. No lower state came from starting with parallel spins. The first, coarse run had moments, which died in the relaxation.", "Band gap (PBE): none, so it is a metal. The density of states at the Fermi level, averaged over about 0.1 eV, is 0.70 per eV per atom."]}, "run_times": {"this_calculation": ["VASP, PBE single point, 4 runs (9 atoms): from 14 s (245 k-points, light settings) to 39 s (245 k-points, spin-polarised, light settings) on 16 vCPUs, summing to 1.7 min.", "The learned potential PET-OMat, finite-difference Hessian to precondition DFT's relaxation, 3 runs (9 atoms): 9 to 11 s each on 4 vCPUs (AMD EPYC), summing to 30 s.", "VASP, PBE relaxation, 3 runs (9 atoms): from 67 s (245 k-points, spin-polarised, 3 steps) to 1.9 min (567 k-points, 2 steps) on 16 vCPUs, summing to 4.3 min.", "VASP, PBE single point with band energies (9 atoms, 486 k-points, bands at 109 k-points): 31 s on 16 vCPUs (AMD EPYC).", "Together these used 1.8 vCPU-hours."]}}